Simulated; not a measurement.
{"formula": "Na3GaBr4", "space_group": "Cmmm", "property": "relaxed structure and formation energy", "method": {"name": "r²SCAN+rVV10", "program": "dft"}, "notes": ["A learned potential took the relaxation's first steps, and DFT finished it. No distortion of lower symmetry was looked for, except any that an order of spins or orbitals brings, so the crystal may be unstable against one.", "The hull is built from a list of measured and predicted phases of these elements, in the same method. Most of those were relaxed by a learned potential and then loosely by DFT, which in a few left the potential's cell as it was.", "A label such as Na1 counts that element's sites, in the structure's order.", "The formation energy is relative to bcc Na, α-Ga and solid Br₂.", "Our list of phases has no other structure of this formula, so none was compared.", "The gap of a halide in r²SCAN+rVV10 is typically 25 to 35% too narrow, by our tests."], "values": {"formation_energy_eV_per_atom": -1.454, "energy_above_hull_meV_per_atom": 65, "cohesive_energy_eV_per_atom": 3.0, "band_gap_eV": 3.49, "gap_is_direct": false, "least_direct_gap_eV": 3.56, "density_g_per_cm3": 3.53, "volume_Å3_per_atom": 26.97, "magnetic_order": "none", "dimensions_of_bonding": 3, "is_polar": false, "nearest_neighbours_Å": {"Na–Br": 2.93, "Ga–Br": 3.07}, "neighbours": {"Na1": "6 Br at 2.93 Å [NaBr₆ octahedron]", "Na2": "6 Br at 3.00 Å [NaBr₆ octahedron]", "Ga": "6 Br at 3.07 Å [GaBr₆ octahedron, angles 87 to 93°]", "Br1": "4 Na (2 at 2.93 and 2 at 3.00 Å) and 2 Ga at 3.07 Å", "Br2": "5 Na (1 at 2.93 and 4 at 3.00 Å) and 1 Ga at 3.07 Å"}, "lowest_mixture_of_other_formulas": [{"formula": "NaBr", "space_group": "Fm-3m", "share_of_atoms": 0.625, "formation_energy_eV_per_atom": -1.8, "structure_is_from": "the Materials Project"}, {"formula": "NaGaBr3", "space_group": "P2_1/m", "share_of_atoms": 0.312, "formation_energy_eV_per_atom": -1.26, "structure_is_by_analogy": true}, {"formula": "Ga", "share_of_atoms": 0.062}], "energy_above_that_mixture_meV_per_atom": 65}, "structure": {"cell": {"a": 8.517, "b": 12.001, "c": 4.222}, "sites": [["Na", "2a", 0, 0, 0], ["Na", "4f", 0.25, 0.25, 0.5], ["Ga", "2b", 0.5, 0, 0], ["Br", "4h", 0.2378, 0, 0.5], ["Br", "4i", 0, 0.2443, 0]], "relaxed_in": "r²SCAN+rVV10", "before_relaxation": {"source": "a calculated one from the Alexandria database", "space_group": "Cmmm", "cell": {"a": 8.681, "b": 12.246, "c": 4.308}, "sites": [["Na", "2a", 0, 0, 0], ["Na", "4f", 0.25, 0.25, 0.5], ["Ga", "2b", 0.5, 0, 0], ["Br", "4h", 0.2395, 0, 0.5], ["Br", "4i", 0, 0.245, 0]]}}, "notes_on_the_results": {"notes": ["Through its 6 Br, Na1 shares edges with 10 Na and 2 Ga, and corners with 6 Ga. Through its 6 Br, Na2 shares edges with 8 Na and 4 Ga, and corners with 6 Na (Na–Br–Na 176 to 177°). Through its 6 Br, Ga shares edges with 10 Na and 2 Ga, and corners with 6 Na.", "No moments survive from a start with parallel spins.", "The band gap is indirect, from a point near k = (0.64, 0.01, 0.08) to the zone-boundary point k = (0, 1, 0.5). The least direct gap lies at the zone-boundary point k = (0.5, 0.5, 0). Here k is in the reciprocal axes of the conventional cell."], "on_the_method": {"known_error": "On compounds with a large volume per atom in our tests, it missed measured formation enthalpies by 0.06 eV per atom and volumes by 1.7% on average. Its competing phases and elements may have used any of our builds. Put on one zero, their energies agreed within 0.13 meV per atom in nine of ten, but about one magnetic run in fifty ended in another state."}}, "run_times": {"relaxation_and_ground_state": ["The learned potential PET-MAD, first guess at the structure, which DFT may not use (8 atoms): 15 s on 4 vCPUs (AMD EPYC).", "r²SCAN+rVV10 single point (8 atoms, 54 k-points, spin-polarised): 15 s on 4 vCPUs (Intel Xeon).", "r²SCAN+rVV10 relaxation (8 atoms, 54 k-points, 6 steps): 20 s on 4 vCPUs (Intel Xeon).", "r²SCAN+rVV10 relaxation (8 atoms, 180 k-points, 2 steps): 6 s on 16 vCPUs (Intel Xeon).", "r²SCAN+rVV10 single point with band energies, 3 runs (8 atoms, 54 k-points): from 11 s (bands at 74 k-points) to 15 s (bands at 41 k-points) on 4 vCPUs (Intel Xeon), summing to 37 s.", "Together these used 7.4 vCPU-minutes."]}}